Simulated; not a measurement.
{"property": "adsorption energy beyond DFT", "adsorbate": "AlMe3", "adsorbate_name": "trimethylaluminium", "adsorbate_formula": "C3H9Al", "surface": "amorphous SiO₂ with 4.1 OH per nm²", "series": ["Adsorption of the methylaluminium chlorides on amorphous SiO₂ with 4.1 OH per nm², changing the number of Cl", "Adsorption of compounds of Al on amorphous SiO₂ with 4.1 OH per nm², changing the ligands", "Adsorption of the compounds MMe3 on amorphous SiO₂ with 4.1 OH per nm², changing the central atom M", "Adsorption of AlMe3 on hydroxylated amorphous oxides, changing the oxide", "Adsorption of AlMe3 on hydroxylated SiO₂, changing its form and face", "Adsorption of AlMe3 on the metals, nitrides and oxides that meet in selective deposition, changing the surface", "Adsorption of AlMe3 on amorphous SiO₂, changing how the surface is ended"], "definition": "The energy of the slab with one adsorbate, less those of the relaxed clean slab and the free adsorbate, so that a negative one means binding. It has no zero-point, thermal or spin–orbit term.", "slab": "The slab was cut from a glass that the learned potential PET-MAD-S 1.6 quenched from the melt, and that r²SCAN+rVV10 relaxed to zero stress. Its lower part is held, and the cut bonds there are capped with H or OH. That potential chose which silanols to condense, and annealed the top, and r²SCAN+rVV10 then chose among several forms. Its cell has 60 O, 29 Si and 12 H, and one adsorbate on one side, which is 0.69 per nm².", "structures": "A value beyond DFT is from single points on r²SCAN+rVV10's lattice and structures, and not at its own minimum. The structure with the adsorbate is the lowest found in which it stays whole, from poses that learned potentials proposed. Its Al is bonded to 1 O of the surface.", "methods": {"RPA": "Exact exchange and the RPA's correlation on PBEsol's orbitals, with PAW, cutoffs of 570 eV for the orbitals and 200 eV for the response, and the DFT code's own corrections for that cutoff and for the mesh. It takes the whole slab, without spin, in a cell 26 Å high, with the Γ point, and the free adsorbate in a box. rSE adds renormalised single excitations.", "CCSD(T)-corrected": "The slab's value in RPA+rSE, plus CCSD(T)'s less RPA+rSE's on the slab's atoms that lie round the adsorbate, which are cut alike from the clean slab. With H on their 11 cut bonds they make a cluster of 2 separate pieces, H10O10Si5 and H6O3Si2. CCSD(T) is MP2, extrapolated from triple- and quadruple-zeta sets with half of the counterpoise correction, plus its difference from MP2 in the smaller set, with frozen cores, frozen natural orbitals and a tolerance of 1 meV. The sets are correlation-consistent, with diffuse functions on O. The cluster's RPA is extrapolated like its MP2, and its functionals take the larger set.", "the functionals": "Plane-wave PAW DFT, with a dipole correction and Gaussian smearing of 0.01 eV, extrapolated to none. r²SCAN+rVV10 relaxed the slabs at a cutoff of 570 eV with the Γ point. rev-vdW-DF2, RPBE-D3, HSE06-D3 and ωB97M-V are self-consistent single points on those structures, at 510 eV (570 for ωB97M-V). D3 is the dftd3 library's, with zero damping for RPBE and Becke–Johnson damping for HSE06. The free adsorbate is in a box, at Γ, relaxed from a conformer that the learned potential OrbMol chose. The DFT code's cutoffs are the middle of a smooth edge, and its single points have its search for lower electronic states. The slab's runs have no spin, and that with the adsorbate was tested for a magnetic state."}, "known_errors": {"beyond DFT": "This sort of face and adsorbate is unchecked against measurements. Against 14 measured energies of small molecules on hydroxylated silica, CCSD(T)-corrected erred by 0.43 eV (79%) on average, nearly all by binding too strongly, which missed our marks; r²SCAN+rVV10 erred by 0.51 eV (95%) in the same cases. All but one set a powder against the best site of one patch of glass, which is a hollow or a strained Si. In tests of convergence alone, a finer mesh or a higher response cutoff moved the RPA by 0.01 eV (1%) on average. A larger cluster moved the corrected value by 0.01 eV (1%). It also keeps the difference between RPA+rSE in plane waves and in Gaussians, which was 0.02 eV (2%) on average and 0.09 eV at most.", "the functionals": "Against 14 measured energies of small molecules on hydroxylated silica, r²SCAN+rVV10 failed our check. It missed them by 0.51 eV on average (95% of their mean), mostly binding too strongly, and changes between like cases by 0.30 eV (326%). The other methods' errors in the energies were 83% in rev-vdW-DF2, 78% in RPBE-D3, 101% in HSE06-D3 and 93% in ωB97M-V. All but one of those cases set a powder against the best site of a small patch of glass, which has deep hollows and strained Si. They leave out additions across a Si–O bond, by a rule made after the first results. On quartz, the one crystal, r²SCAN+rVV10's error was 5%. None of those adsorbates had Al. In 76 adsorptions of molecules on silicon and, less often, its oxide and nitride, mostly weak ones, the mean differences from our values corrected to CCSD(T) were 8% (0.05 eV) for r²SCAN+rVV10, 10% for rev-vdW-DF2, 12% for ωB97M-V, 15% for RPBE-D3 and 17% for HSE06-D3. In 70 random cases, two searches that were at least as thorough as this one differed by over 0.05 eV in five (by up to 1.2 eV, or about 50%), and in a sixth only one of them found a minimum with the molecule whole. So a lower structure is missed in a few per cent or more. In 25 cases, 1.3 to 2 times the area moved the energy by 0.02 eV on average (1%), and 0.19 at most. In 27 cases on nine crystalline faces, a slab half as thick again moved it by 0.01 eV on average (1%) and 0.08 at most, but on rutile TiO₂(110) the thickness moved it by up to 0.3 eV (12%). "}, "notes": ["This is one patch of 1.5 nm² of one glass, whose sites differ from each other and from other patches'. It has strained small rings, and hollows about 5 Å deep.", "The energies count from a single molecule, but its vapour can be largely dimers or larger clusters, from which it would bind less strongly.", "The energies here count from a higher, metastable form.", "In r²SCAN+rVV10 the search also met a lower product of a reaction, so the whole adsorbate is at best metastable."], "adsorption_energy_eV": {"CCSD(T)-corrected": -1.04, "RPA+rSE": -1.05, "RPA": -0.93, "r²SCAN+rVV10": -1.15, "rev-vdW-DF2": -0.95, "RPBE-D3": -0.88, "HSE06-D3": -1.1, "ωB97M-V": -1.09}, "agreement": "All the methods agree on the sign.", "by_how_much_each_binds_more_than_that_CCSD(T)_value_percent": {"RPA+rSE": 1, "RPA": -11, "r²SCAN+rVV10": 11, "rev-vdW-DF2": -9, "RPBE-D3": -15, "HSE06-D3": 6, "ωB97M-V": 5}, "parts_of_RPA+rSE_eV": {"without_correlation": -0.22, "RPA_correlation": -0.71, "single_excitations": -0.12}, "the_cluster": {"adsorption_energy_on_it_alone_eV": {"r²SCAN+rVV10": -1.1, "ωB97M-V": -1.03, "Hartree–Fock": -0.38, "MP2": -0.99, "RPA": -0.89, "RPA+rSE": -1.02, "CCSD(T)": -1.01}, "the_slab's_CCSD(T)_value_with_r²SCAN+rVV10_in_place_of_RPA+rSE_eV": -1.05, "whole_counterpoise_correction_of_extrapolated_MP2_eV": 0.017, "largest_T1_diagnostic": 0.012, "structure": {"about": "In Å, with z along the outward normal. The cluster's last 11 H are its caps.", "adsorbate": ["Al 0.00 0.00 0.00", "C 1.93 0.52 -0.17", "H 2.15 1.47 0.33", "H 2.26 0.65 -1.21", "H 2.58 -0.22 0.30", "C -0.34 -1.94 0.07", "H -0.11 -2.31 1.07", "H 0.27 -2.53 -0.62", "H -1.38 -2.20 -0.12", "C -1.10 1.22 1.07", "H -0.81 1.21 2.12", "H -1.00 2.26 0.74", "H -2.16 0.97 1.03"], "cluster": ["O 1.08 0.80 -6.18", "Si 2.49 -0.03 -6.03", "Si -0.36 0.07 -5.96", "O -0.83 0.41 -4.45", "O 2.76 -0.57 -4.55", "O 2.58 -3.21 -4.11", "Si -1.83 -3.14 -3.57", "O 1.72 4.81 -3.23", "Si 2.36 -1.71 -3.48", "Si 0.26 4.09 -3.25", "Si -0.56 -0.54 -3.14", "O -3.21 -3.73 -3.02", "O -1.73 -1.63 -3.03", "O 0.80 -1.42 -3.15", "Si 3.22 4.26 -3.11", "O -0.65 -4.15 -3.09", "H 0.25 -3.99 -3.40", "O 3.28 -1.67 -2.16", "H 3.08 -1.04 -1.46", "O 0.39 2.71 -2.37", "H 1.27 2.59 -1.96", "O -0.61 0.45 -1.84", "H -0.37 1.40 -2.05", "O 3.12 2.99 -2.09", "H 3.86 2.69 -1.55", "H 2.38 -1.17 -6.97", "H 3.66 0.82 -6.37", "H -1.35 0.25 -7.06", "H -0.05 -1.38 -5.92", "H 3.21 -3.59 -4.73", "H -1.91 -3.11 -5.06", "H -0.02 3.71 -4.66", "H -0.79 4.94 -2.64", "H -3.93 -3.97 -3.60", "H 3.69 3.82 -4.45", "H 4.13 5.30 -2.58"]}}, "run_times": ["r²SCAN+rVV10 and ωB97M-V on capped clusters or the free adsorbate, in a quadruple-zeta basis, in the DFT code (49 atoms): 11 s on one H200.", "r²SCAN+rVV10 and ωB97M-V on capped clusters or the free adsorbate, in a quadruple-zeta basis, in the DFT code (13 atoms): 4 s on 16 vCPUs (AMD EPYC).", "MP2 on capped clusters or the adsorbate, in triple- and quadruple-zeta bases, in the DFT code (49 atoms): 167 s on one H200.", "MP2 on capped clusters or the adsorbate, in triple- and quadruple-zeta bases, in the DFT code (13 atoms): 5 s on 16 vCPUs (AMD EPYC).", "the RPA on PBEsol's orbitals, for capped clusters or the adsorbate, in triple- and quadruple-zeta bases, in the DFT code (49 atoms): 183 s on one H200.", "the RPA on PBEsol's orbitals, for capped clusters or the adsorbate, in triple- and quadruple-zeta bases, in the DFT code (13 atoms): 6 s on 16 vCPUs (AMD EPYC).", "CCSD(T) on capped clusters or the free adsorbate, in a triple-zeta basis, in the DFT code (49 atoms): 47 s on one H200.", "CCSD(T) on capped clusters or the free adsorbate, in a triple-zeta basis, in the DFT code (13 atoms): 8 s on 16 vCPUs (AMD EPYC).", "the RPA on PBEsol's orbitals, in the DFT code, 2 runs (101 to 114 atoms): 82 to 102 s each on one H200.", "the RPA on PBEsol's orbitals, for the free adsorbate, in the DFT code (13 atoms): 27 s on one H100."]}